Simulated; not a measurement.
{"formula": "Ba2SrF8", "space_group": "C2/m", "property": "lattice thermal conductivity", "of": {"temperature_K": 300}, "method": {"name": "the phonons' Boltzmann equation with three-phonon, four-phonon and isotope scattering but none by spins, and wave-like tunnelling between branches, on forces from r²SCAN", "program": "The DFT code, phono3py 4.13 and FourPhonon 1.3, with our own scripts for the force constants", "known_error": "Our test against measurement left out runs that failed such a check."}, "notes": ["Ba and Sr are ordered here on sites with like surroundings, over which a real sample may mix them at random. The conductivity is the ordered model's. Scattering by disorder is left out, so the disordered alloy's may be several times lower, above all where it mixes unlike masses.", "The forces are those of the antiferromagnetic state that was calculated, at 0 K. Heat that the spins carry is left out, and so is their scattering of phonons. That scattering would lower the lattice's part, above all where the spins are disordered. In our test at 300 K, MnF₂, MnO and MnTe, and NiO and Fe₂O₃ with a U, came out at 0.7 to 1.4 times their measured conductivities, but Cr₂O₃ at 3.4 times.", "Wavevectors q are in the reciprocal axes of the conventional cell.", "The remaining notes are on the crystal's structure and ground state.", "Where the moments lie on non-metals, the gap in r²SCAN can be far narrower than a hybrid functional's.", "r²SCAN can choose the wrong magnetic order, or give one to a crystal that really has none."], "caution": "Some of these results are doubtful; see the notes after them.", "values": {"conductivity_W_per_m_K": null}, "structure": {"cell": {"a": 13.458, "b": 4.459, "c": 6.222, "beta": 112.68}, "sites": [["Ba", "4i", 0.3196, 0, 0.3222], ["Sr", "2a", 0, 0, 0], ["F", "4i", 0.1468, 0, 0.4189], ["F", "4i", 0.159, 0, 0.9004], ["F", "4i", 0.3553, 0, 0.8248], ["F", "4i", 0.4874, 0, 0.7543]], "relaxed_in": "r²SCAN", "starting_structure": "a calculated one from the Alexandria database"}, "ground_state": {"method": "r²SCAN", "program": "dft", "energy_above_hull_meV_per_atom": 33, "magnetic_order": "antiferromagnetic", "kind_of_order_is_decided_in_this_method": false}, "notes_on_the_results": {"notes": ["Those differ slightly, which adds to the error of any difference between the runs, and can by itself fail a check.", "The conductivity isn't settled, since the fitted force constants miss the harmonic forces by 5.2%, where the limit is 5%. That is a failure of the fit, which in a magnet or a metal can come of the electrons changing their state as the atoms move.", "In displacements as large as thermal motion's at 300 K the cubic forces are 40.4% of the harmonic ones, and we trust force constants of the lattice at rest only up to 30%. Its phonons' widths are on average 6.2% of their frequencies. The solution itself came to 1.43 W/(m K), as a mean over directions. That and the figures below may be far off, and count as no values. In our tests, crystals that were too anharmonic mostly came out at 0.4 to 0.9 times their measured conductivities, but CuI at 4 times. The force constants were fitted to the forces in 64 randomly displaced supercells, with Born charges found by perturbation theory with PBEsol, on the crystal as relaxed in that.", "By direction, the solution came to 1.28 W/(m K) along a, 1.58 along b and 1.50 along c, and its principal values are 1.21, 1.51 and 1.58. The lowest lies 5° from the normal to b and c.", "The heat capacity is 2.44 MJ/(m³ K). In displacements as large as classical thermal motion's, the cubic forces are 40% of the harmonic ones. The strongest bonds set that figure, which says little of a loosely held atom. Over all the modes, most of which carry little heat, the phonons' widths are on average 6.2% of their frequencies. Four-phonon collisions make 21% of the scattering of those that carry the heat.", "Half of the heat is carried by phonons below 47 cm⁻¹, and nine tenths below 130, in a spectrum that reaches 392 and whose widest gap runs from 328 to 372. Half is carried by free paths of over 7.5 nm, in modes that hold 0.99% of the heat capacity. Half is carried by phonons that are faster than 2.2 km/s, and half by those that live longer than 3.0 ps. These medians follow whichever modes still carry the heat, so more scattering can raise them.", "By frequency, in steps of 25 cm⁻¹ from zero, the shares of the heat are 17, 37, 19, 12, 4, 2, 2, 1, 1 and 2%, with 3% above 250. By branch, counted from the lowest at each wavevector, the first 6 carry 24, 24, 24, 5, 4 and 4%, and the other 27 together 15%.", "These are the 8 modes with the largest shares of the heat on this mesh of 594 wavevectors, each with its number of equivalent wavevectors, its frequency, speed and lifetime, and their joint share: branch 3 at q = (0, 1/11, 0), ×2, 32 cm⁻¹, 4.7 km/s, 13 ps, 3.5%; branch 3 at q = (0, 1/11, 1/9), ×4, 45 cm⁻¹, 4.7 km/s, 5.3 ps, 2.5%; branch 3 at q = (0, 0, 1/9), ×2, 29 cm⁻¹, 4.6 km/s, 9.8 ps, 2.3%; branch 1 at q = (1/3, 0, −1/9), ×2, 19 cm⁻¹, 2.2 km/s, 30 ps, 2.2%; branch 3 at q = (1/3, 1/11, −1/9), ×4, 49 cm⁻¹, 4.2 km/s, 4.7 ps, 1.9%; branch 3 at q = (1/3, 1/11, 0), ×4, 45 cm⁻¹, 3.8 km/s, 5.6 ps, 1.9%; branch 2 at q = (1/3, 0, −1/9), ×2, 21 cm⁻¹, 2.6 km/s, 18 ps, 1.9%; branch 2 at q = (0, 1/11, 0), ×2, 20 cm⁻¹, 2.9 km/s, 18 ps, 1.8%. The modes nearest Γ also stand for the longer waves that the mesh misses, so their shares, and those of the lowest frequencies, depend on the mesh. The four-phonon rates are sampled at random, so the lifetime and share of a mode that is scattered mostly that way can be far off.", "It would be 24% higher without four-phonon scattering, the same with one isotope of each element, and the same by relaxation times. Tunnelling between modes gives 23% of it, or 0.33 W/(m K), which is left out of the shares of the heat above. Our own correction for the longest sound waves, which phono3py's mesh samples poorly, gives 11% of the conductivity. In grains of 100 nm, whose walls scatter every phonon, it is 1.27 W/(m K), or 89% as much. That includes 0.33 W/(m K) of tunnelling, which was calculated again with the walls' scattering added to the modes' widths. Of the heat in those grains, tunnelling aside, half is carried below 53 cm⁻¹ and nine tenths below 153, and the lowest three branches carry 69%. With tunnelling, the conductivity within such a grain is 1.14 W/(m K) along a, 1.40 along b and 1.33 along c. Tunnelling isn't calculated again for the mean values without four-phonon scattering and with one isotope of each element, but is held at 0.33 W/(m K).", "By the fitted force constants, the lowest optical mode at Γ is 78 cm⁻¹, moving the atoms mostly along b, with 80% of its kinetic energy on Ba and 20% on F; and the lowest mode of the waves that double the cell, at the zone-boundary point q = (1, 0, 0), is 44 cm⁻¹, moving the atoms mostly along b, with 77% of its kinetic energy on Ba and 23% on F. A mode can be low because its atoms are heavy, so these shares needn't show which atom is held most loosely.", "At 300 K its phonons are strongly damped. Heat then also shifts their frequencies, which is left out, and can change the value by a third or more.", "A separate calculation of its harmonic spectrum, by frozen waves, found no imaginary mode at its own wavevectors.", "The remaining notes are on the crystal's structure and ground state.", "The crystal's relaxation began in space group Immm with 11 atoms in the primitive cell, and didn't keep that symmetry.", "The magnetic order is undecided, since the lowest states are too close to rank with confidence.", "The gap depends on the order: in r²SCAN and on the same k-points, another state, with a net moment of 2.0 μB per formula unit, has a gap that is 0.07 eV narrower."]}, "run_times": {"this_property": ["Drawing of randomly displaced supercells: 2 s on 4 vCPUs (AMD EPYC).", "r²SCAN single point, 67 runs (spin-polarised): from 23 s (66 atoms, 8 k-points) to 3.3 min (110 atoms, 2×2×2 k-mesh) on 16 vCPUs, summing to 94 min.", "r²SCAN single point (66 atoms, 2×2×2 k-mesh, spin-polarised): 76 s on 16 vCPUs (AMD EPYC).", "PBEsol single point (22 atoms, 30 k-points, spin-polarised): 17 s on 4 vCPUs (Intel Xeon).", "PBEsol single point (22 atoms, 135 k-points, spin-polarised): 30 s on 16 vCPUs (Intel Xeon).", "PBEsol relaxation (22 atoms, 54 k-points, spin-polarised, 8 steps): 14 s on 16 vCPUs (Intel Xeon).", "PBEsol single point with band energies, 2 runs (22 atoms, 135 k-points, spin-polarised): 10 s (bands at 27 k-points) and 39 s (bands at 114 k-points) on 16 vCPUs.", "PBEsol DFPT permittivity and Born charges with their ground state (22 atoms, 135 k-points, further k-points of its own for the field's response, spin-polarised): 1.9 min on 16 vCPUs (Intel Xeon).", "phono3py and FourPhonon, phonon Boltzmann transport with three-phonon scattering and randomly sampled four-phonon processes, after a fit of force constants to given forces (11 atoms, 594 three-phonon q-points): 2.6 min on 16 vCPUs (AMD EPYC).", "Together these used 27 vCPU-hours."]}}